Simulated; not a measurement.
{"formula": "Zr2Al", "space_group": "I4/mcm", "property": "optical response and colour of a metal", "method": {"name": "r²SCAN", "program": "dft", "known_error": "In our tests on 21 metals, its reflectance near 633 nm missed the measured one by 4 percentage points in the median, but by 19 to 28 in copper, TiN and AuAl₂, and in an earlier test by 38 in VN."}, "notes": ["The spectrum is that of independent particles, without local fields or spin–orbit coupling. The free electrons' damping isn't calculated, but taken as 0.1 eV. The transitions between bands are smeared by 0.1 eV, and their lifetimes, which would smooth peaks and dips, are left out.", "A reflectance is a flat surface's at normal incidence, and the colour is that of its mirror reflection in daylight. They and ε are means over polarisations. The film is free-standing and has that mean ε, and the sunlight is AM1.5G. The sphere is far smaller than the wavelength, and a value for a range is a mean over photon energy. The dip is the lowest clear local minimum from 390 to 750 nm, and its place is only rough.", "The lowest plasmon is taken as the first energy at which ε₁ rises through zero with an ε₂ under 2, or under 5 if that zero is sharp. The strongest peak of energy loss can lie far higher.", "The remaining notes are on the crystal's structure and ground state.", "A real form can lie above another if it is made at high pressure or temperature. DFT can also misrank two forms, as r²SCAN puts rutile above anatase, and hcp Co above bcc."], "caution": "The crystal's structure or ground state is in some doubt; see the notes after the results.", "values": {"unscreened_plasma_energy_of_free_electrons_eV": 3.78, "least_unscreened_plasma_energy_over_polarisations_eV": 3.43, "polarisation_of_plasmon_and_onset": "along c", "lowest_plasmon_eV": 6.06, "interband_onset_eV": null, "reflectance_percent": {"450 nm": 51, "550 nm": 55, "633 nm": 51, "650 nm": 50}, "permittivity_at_633_nm": {"ε1": 3.2, "ε2": 19}, "dip_in_reflectance": {"wavelength_nm": 670, "reflectance_percent": 49}, "interband_ε2": {"0.5 eV": 60, "0.75 eV": 38, "1 eV": 31, "1.25 eV": 22, "1.5 eV": 17, "2 eV": 20, "3 eV": 10, "5 eV": 7.9}, "colour_CIELAB": {"L*": 78, "a*": -3, "b*": 3, "C*": 4}, "sunlight_absorbed_by_an_opaque_piece_percent": 43, "daylight_through_a_10_nm_film_percent": 23, "width_of_hyperbolic_range_eV": 0.0, "absorption_of_a_small_sphere_in_water_um2_per_um3": {"400 to 700 nm": 18, "700 to 1350 nm": 6.6}, "mean_interband_ε2_from_800_to_2500_nm": 31}, "structure": {"cell": {"a": 6.826, "c": 5.415}, "sites": [["Zr", "8h", 0.1515, 0.6515, 0], ["Al", "4a", 0, 0, 0.25]], "relaxed_in": "r²SCAN", "starting_structure": "a calculated one from the Materials Project"}, "ground_state": {"method": "r²SCAN", "program": "dft", "energy_above_hull_meV_per_atom": 47, "magnetic_order": "none"}, "notes_on_the_results": {"notes": ["The free electrons' plasma energy is 3.78 eV (3.4 across c and 4.4 along c). The plasmon is given for light polarised along c, where the crystal conducts best. That polarisation's ε₁ first rises through zero at 3.81 eV, but with an ε₂ of 5.9 that is too damped to count as a plasmon. The lowest zero that is sharp, or has little loss, is the plasmon at 6.06 eV. By axis, the lowest plasmons are: none under 8 eV (a zero at 1.52 eV is too damped) across c and 6.06 eV (a zero at 3.81 eV is too damped) along c.", "Up to 8 eV, the mean ε₂ of the transitions between bands has local peaks of 21 at 2.1 eV and 8.7 at 7.2 eV. For light polarised along c, the ε₂ of the transitions between bands is already over 1 at 0.3 eV, the lowest energy that is looked at, so no onset is given. A clear window, in which it stays under 1 just above the plasmon, is looked for only where the plasmon lies under 5 eV.", "The absorption of a small sphere of it in water has no strong, clear peak between 0.5 and 5 eV, but rises to 56 μm² per μm³ by 5 eV. The sphere's plasmon needs ε₁ near −3.5 and a small ε₂.", "From 4.19 eV to 5.32 eV, ε₁ is negative for one polarisation and positive for another, and that is the widest of several such stretches. But to count as hyperbolic it has to be larger in size than ε₂ in both, and no such range is 0.05 eV wide. Within that stretch it comes nearest at 4.84 eV, where ε is −1.1 + 8.3i across c and 1.7 + 7.4i along c.", "The remaining notes are on the crystal's structure and ground state.", "Another structure of this formula, one from the Materials Project in space group P6_3/mmc, lies 36 meV per atom below the crystal."]}, "run_times": {"this_property": ["r²SCAN single point with independent-particle optics (6 atoms, 8×8×8 k-mesh, 57 empty bands): 3.6 min on 4 vCPUs (AMD EPYC)."]}}